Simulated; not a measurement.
{"formula": "Ti4Co3", "space_group": "R-3", "property": "relaxed structure and formation energy", "method": {"name": "r²SCAN", "program": "dft", "known_error": "On magnetic metals in our tests, it missed measured formation enthalpies by 0.08 eV per atom and volumes by 2% on average. Its competing phases and elements may have used any of our builds. Put on one zero, their energies agreed within 0.13 meV per atom in nine of ten, but about one magnetic run in fifty ended in another state."}, "notes": ["A learned potential took the relaxation's first steps, and DFT finished it. No distortion of lower symmetry was looked for, except any that an order of spins or orbitals brings, so the crystal may be unstable against one.", "The hull is built from a list of measured and predicted phases of these elements, in the same method. Most of those were relaxed by a learned potential and then loosely by DFT, which in a few left the potential's cell as it was.", "In our tests the cohesive energies of 22 transition metals missed by 0.4 eV per atom on average, and a compound carries its elements' errors in proportion.", "The states at the Fermi level are averaged over about 0.1 eV.", "A label such as Ti1 counts that element's sites, in the structure's order.", "The formation energy is relative to ω-Ti (lower in r²SCAN than its usual form) and ferromagnetic fcc Co (lower in r²SCAN than its usual form).", "Our list of phases has no other structure of this formula, so none was compared.", "r²SCAN puts the magnetic metals Cr, Fe and Co too low in energy beside many of their compounds, so one that has been made can seem unstable, most of all where that element is among its competing phases. In our tests, the formation energies of CoSb, Co₂P, Zr₂Co, HfCo₂, FeGe, FeSi and Cr₃Si lay about 0.1 to 0.2 eV per atom above measured ones, but those of Pt's alloys with Cr or Fe (CrPt₃, FePt, FePt₃ and Fe₃Pt) lay about as far below.", "r²SCAN can give a metal moments that are too large, or that the real one lacks, and can choose the wrong order."], "structure": {"cell": {"a": 11.321, "c": 5.245}, "sites": [["Ti", "3a", 0, 0, 0], ["Ti", "3b", 0, 0, 0.5], ["Ti", "18f", 0.0491, 0.244, 0.1694], ["Co", "18f", 0.0483, 0.2381, 0.6712]], "relaxed_in": "r²SCAN", "before_relaxation": {"source": "a calculated one from the Alexandria database", "space_group": "R-3", "cell": {"a": 11.272, "c": 5.169}, "sites": [["Ti", "3a", 0, 0, 0], ["Ti", "3b", 0, 0, 0.5], ["Ti", "18f", 0.0494, 0.2432, 0.1665], ["Co", "18f", 0.0468, 0.2388, 0.6698]]}}, "values": {"formation_energy_eV_per_atom": -0.289, "energy_above_hull_meV_per_atom": 61, "cohesive_energy_eV_per_atom": 4.99, "band_gap_eV": 0.0, "states_at_fermi_level_per_eV_per_atom": 0.72, "unenhanced_sommerfeld_coefficient_mJ_per_K2_per_mol_of_atoms": 1.69, "density_g_per_cm3": 6.3, "volume_Å3_per_atom": 13.86, "magnetic_order": "ferrimagnetic", "kind_of_order_is_decided_in_this_method": true, "net_moment_μB_per_formula_unit": 0.84, "dimensions_of_bonding": 3, "is_polar": false, "nearest_neighbours_Å": {"Ti–Co": 2.57, "Ti–Ti": 2.62}, "neighbours": {"Ti1": "8 Ti (2 at 2.62 and 6 at 2.68 Å) and 6 Co at 3.01 Å", "Ti2": "8 Ti (2 at 2.62 and 6 at 3.07 Å) and 6 Co at 2.63 Å", "Ti3": "7 Co at 2.57 to 2.64 Å and 7 Ti at 2.68 to 3.09 Å", "Co": "9 Ti (8 at 2.57 to 2.64 and 1 at 3.01 Å) and 5 Co (1 at 2.99, 2 at 3.03 and 2 at 3.05 Å)"}, "lowest_mixture_of_other_formulas": [{"formula": "TiCo", "space_group": "Pm-3m", "share_of_atoms": 0.857, "formation_energy_eV_per_atom": -0.408, "structure_is_from": "the Materials Project"}, {"formula": "Ti", "share_of_atoms": 0.143}], "energy_above_that_mixture_meV_per_atom": 61}, "notes_on_the_results": {"notes": ["The relaxed crystal is itself among the listed phases, one from Alexandria."]}, "run_times": {"relaxation_and_ground_state": ["The learned potential PET-OMat, first guess at the structure, which DFT may not use (14 atoms): 14 s on 4 vCPUs (AMD EPYC).", "r²SCAN single point, 20 runs: from 8 s (14 atoms, 175 k-points, light settings) to 2.1 min (14 atoms, 175 k-points, spin-polarised, light settings) on 4 vCPUs, summing to 23 min.", "r²SCAN single point (28 atoms, 128 k-points, spin-polarised, light settings): 52 s on 16 vCPUs (AMD EPYC).", "r²SCAN relaxation (14 atoms, 250 k-points, spin-polarised, 5 steps): 1.8 min on 4 vCPUs (Intel Xeon Platinum 8259CL).", "r²SCAN relaxation, 2 runs (14 atoms, 250 k-points, spin-polarised, 5 steps): 4 to 5 s each on one H100 GPU.", "r²SCAN single point (14 atoms, 175 k-points, spin-polarised, light settings): 10 min on 4 vCPUs (Intel Xeon Platinum 8259CL).", "r²SCAN single point (14 atoms, 175 k-points, spin-polarised, light settings): 3.6 min on 16 vCPUs (AMD EPYC).", "r²SCAN single point, with its SCF unconverged (14 atoms, 175 k-points, spin-polarised, light settings): 17 min on 4 vCPUs (Intel Xeon 6975P-C).", "r²SCAN single point with band energies (14 atoms, 490 k-points, bands at 192 k-points, spin-polarised): 1.8 min on 4 vCPUs (AMD EPYC 9R45).", "Together these used 4.8 vCPU-hours and 9 s of an H100."]}}